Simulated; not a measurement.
{"step": "Ta((CH3)3CNH)(NH3)* → Ta(NH3)* + (CH3)3CNH*", "face": "ε-TaN(10-11)", "about": "Part of a network of reactions for the thermal atomic layer deposition of TaN on itself. The slab was cut from the crystal at rev-vdW-DF2's lattice (a = 5.210, c = 2.913 Å), and is 9.2 Å thick, with its lowest 58% of atoms held and N outermost. In rev-vdW-DF2 it had the lowest surface energy of 12 endings with the film's own formula, of 4 low-index faces that aren't polar, each in its smallest cell. In rev-vdW-DF2's tests of this slab with Cl, CO and an adatom, a finer k-mesh than the energies' moved an energy of adsorption by up to 0.02 eV (0.7%), a wider cell (where the site was the same) by 0.006 eV (0.3%), and more held layers by 0.03 eV (1.1%), where the percentages are of those energies' mean size. Vibrations are taken on a rigid slab, so by the reduced mass the stretch of a bond to one of its N, other than H's, can be a quarter or more too low. The film is taken to be this form of the crystal, though it may grow in another, or be amorphous.", "method": "Plane-wave PAW DFT in our DFT code. rev-vdW-DF2 made the structures and vibrations, from starts that learned potentials proposed, and r²SCAN+rVV10, optB88-vdW and RPBE are single points on those structures. optB88-vdW is close kin to rev-vdW-DF2, so their agreement shows little, and RPBE has no dispersion, so it binds large fragments too weakly. A star marks what is adsorbed. Each fragment is alone in its cell on a clean face, where a film that grows is crowded and rough. Energies are electronic, with no zero-point energy unless they say so. The slab is Ta48N48, with its lowest 56 atoms held, in a cell of 1.12 nm² by 27.5 Å, with a dipole correction. Its k-mesh is 2×2 shifted for structures and 3×3 shifted for energies, which are extrapolated from a Gaussian smearing of 0.2 eV. Each energy had a search for lower electronic states. rev-vdW-DF2's also tested for a magnet, and the other methods have spin only where it found one. Wavenumbers are with the slab held still, so by the reduced mass the stretch of a bond to one of its atoms is too low, by up to about half where that atom is much the lighter. Reactants and products are each at their lowest found, and apart, from runs that aren't among those timed here. Atoms count as bonded within 1.22 times the sum of their covalent radii plus 0.1 Å, and hollows of different stacking aren't told apart.", "search": "The learned potential PET-MAD began 18 scans and 40 guesses with the bonds half made, and refined the lowest, which it also tried at 24 other places. Another learned potential climbed from 32 copies of the lowest tops. DFT tried 2 of the lowest paths, and a lower one may exist. Moves between sites and conformers are taken to be faster than the step. One calculator jumped between all these structures, which is the likely cause of any warning on its trajectory's energy.", "known_errors": ["Against 15 barriers of small molecules on Ru, Rh, Ir and NiAl, derived from measurements (three are those of functionals that match molecular beams, one of them RPBE), the mean absolute error was 0.41 eV (46% of the mean size) in rev-vdW-DF2, 0.50 (55%) in r²SCAN+rVV10, 0.35 (39%) in optB88-vdW and 0.16 (18%) in RPBE. On average rev-vdW-DF2 put the 7 from the gas 0.56 eV (77%) too low, the 5 splittings on the surface 0.29 eV (31%) too low and the 3 recombinations 0.28 eV (22%) too high. In rev-vdW-DF2, 29 differences between them of over 0.2 eV (0.87 on average) were 58% off, and 86% had the right sign. So rev-vdW-DF2 missed our pass mark (0.2 eV and 25%, with differences under 50% off and 85% right in sign). RPBE met it. Trends between faces are barely tested. No measured case had a halogen, a precursor or a large ligand, or was on Mo or a silicide.", "In all 26 whole reactions that were checked against tabulated enthalpies (of metal halides, carbonyls and RuO₄), all four methods put the way from the gaseous precursor to the film too far uphill, by a mean 1.6 to 1.9 eV a molecule (47% to 57% of the mean size). Their spread doesn't show this error, and how it's shared among the steps is unknown.", "A random 162 steps were searched again on PET-MAD alone, about three times as hard and from another seed. In rev-vdW-DF2 its top was over 0.1 eV lower (about 14% of a typical barrier) in 24, and that much higher in 11. Only 10 of the lower ones were converged saddles that lead to the products, and those were at most 0.5 eV lower.", "As a test of the program alone, VASP made r²SCAN+rVV10 single points on the same structures for 1099 steps of smaller fragments without spin. Its barriers differed from our DFT code's by a mean 0.004 eV (0.6% of their mean size), and by at most 0.03."], "outcome": "The top is a saddle that was converged on DFT's forces, with a negative curvature along its mode. DFT relaxations from its two sides gave the structures before and after it. Those could stop at 0.05 eV/Å, so either may be a shelf and no true minimum.", "top_above_the_reactants_eV": {"rev-vdW-DF2": 0.93, "r²SCAN+rVV10": 0.99, "optB88-vdW": 0.9, "RPBE": 0.89, "range": "0.10 eV, 11% of their mean size (0.09 eV without RPBE)"}, "reaction_energy_eV": {"rev-vdW-DF2": 0.03, "r²SCAN+rVV10": 0.1, "optB88-vdW": 0.0, "RPBE": -0.05, "range": "0.15 eV, of values near zero (0.10 eV without RPBE)", "signs": "differ, but only by RPBE's"}, "rates": {"about": "By transition-state theory, at kT/h over the highest in free energy of the top and the two sides, with no tunnelling, diffusion or count of equivalent paths. Where two fragments meet, a constant is per site, and is to be multiplied by both coverages. The adsorbate's atoms vibrate harmonically on a rigid slab, with imaginary modes and those under 50 cm⁻¹ raised to that, which understates the entropy of what is loosely bound.", "°C": [200, 300, 400], "forward": {"rev-vdW-DF2_zero_point_change_to_the_top_eV": -0.03, "rev-vdW-DF2_prefactor_over_the_top_at_300_°C_per_s": "1.0e+13", "log10_rate_constant_per_s": {"rev-vdW-DF2": [3.4, 5.1, 6.3], "r²SCAN+rVV10": [2.7, 4.5, 5.8], "optB88-vdW": [3.7, 5.4, 6.6], "RPBE": [3.8, 5.4, 6.6], "range": [1.1, 0.9, 0.8], "range_without_RPBE": [1.0, 0.9, 0.8]}}, "backward": {"rev-vdW-DF2_zero_point_change_to_the_top_eV": -0.04, "rev-vdW-DF2_prefactor_over_the_top_at_300_°C_per_s": "2.9e+12", "log10_rate_constant_per_s": {"rev-vdW-DF2": [3.3, 4.9, 6.1], "r²SCAN+rVV10": [3.3, 4.9, 6.1], "optB88-vdW": [3.4, 5.0, 6.1], "RPBE": [2.8, 4.5, 5.7], "range": [0.6, 0.5, 0.4], "range_without_RPBE": [0.1, 0.1, 0.0]}}}, "in_rev-vdW-DF2": {"apart": {"Ta((CH3)3CNH)(NH3)*": "Ta to 2 N and 4 Ta; H to 1 Ta; N to 1 Ta", "Ta(NH3)*": "Ta to 2 N and 4 Ta", "(CH3)3CNH*": "N to 2 Ta"}, "along_the_path": {"before": {"eV_against_the_top_on_the_structures_mesh": -0.72, "parting_Ta1–N15_Å": 2.11, "bonded": "Ta to 2 N and 4 Ta; N to 1 Ta"}, "top": {"eV_against_the_top_on_the_structures_mesh": 0.0, "parting_Ta1–N15_Å": 3.22, "bonded": "Ta to 2 N and 4 Ta; N to 1 Ta"}, "after": {"eV_against_the_top_on_the_structures_mesh": -0.68, "parting_Ta1–N15_Å": 4.12, "bonded": "Ta to 2 N and 4 Ta; N to 2 Ta"}}, "at_the_top": {"bonds_to_the_slab_Å": {"Ta1–N(s)": [2.01, 2.02], "Ta1–Ta(s)": [2.8, 2.85, 3.13, 3.25], "N15–Ta(s)": [2.13]}, "own_bonds_Å": {"C2–C6": 1.53, "C6–C7": 1.53, "C6–C11": 1.53, "C6–N15": 1.49, "Ta1–N17": 2.3}, "bader_charge_e": 0.56, "bader_charges_e": {"Ta1": 1.13, "C2": 0.0, "C6": 0.35, "C7": 0.01, "C11": 0.01, "N15": -1.2, "N17": -1.12}, "work_function_eV": {"clean": 4.28, "with_it": 2.7}, "d_band_centre_of_the_bonded_atoms_when_clean_eV": 0.95, "largest_move_of_a_slab_atom_Å": 0.22, "wavenumbers_cm-1": "95i 53 62 66 75 88 92 150 156 159 188 216 248 289 315 339 342 358 449 453 478 494 533 572 756 891 898 916 923 1005 1012 1151 1158 1179 1195 1323 1336 1354 1369 1406 1419 1420 1440 1444 1451 1564 1568 2833 2856 2924 2949 2961 2992 3001 3015 3026 3204 3292 3337 3429", "structure_Å": "Ta1 0.00 0.00 0.95; C2 0.76 4.96 2.46; H3 1.66 5.48 2.10; H4 -0.09 5.21 1.80; H5 0.55 5.33 3.48; C6 1.00 3.44 2.48; C7 -0.23 2.73 3.05; H8 -0.44 3.06 4.08; H9 -1.11 2.92 2.42; H10 -0.05 1.64 3.10; C11 2.24 3.13 3.34; H12 2.44 2.04 3.35; H13 2.09 3.47 4.37; H14 3.13 3.63 2.93; N15 1.27 2.96 1.09; H16 2.20 2.54 1.08; N17 0.37 -1.35 2.77; H18 1.12 -1.90 2.31; H19 0.75 -1.00 3.65; H20 -0.40 -2.00 2.98; Ta(s) -1.69 0.15 -1.27; Ta(s) 0.21 2.77 -0.75; Ta(s) 0.27 -2.52 -0.88; N(s) 0.40 0.71 -0.90; Ta(s) 2.45 -0.01 -0.50; N(s) -1.20 -1.42 0.19"}}, "run_times": ["a search for a fragment's poses with the learned potential PET-MAD (116 atoms): 1,375 s on 16 vCPUs (Intel Xeon).", "a search for a step's saddles with the learned potential PET-MAD (116 atoms): 1,511 s on 16 vCPUs (Intel Xeon).", "rev-vdW-DF2 search for a saddle and its ends in our DFT code, with the learned potential PET-MAD choosing the steps, 2 runs (116 atoms): 1,546 to 2,571 s each on 16 vCPUs (AMD EPYC).", "rev-vdW-DF2 relaxation of a slab in our DFT code (96 atoms): 72 s on 16 vCPUs (AMD EPYC).", "rev-vdW-DF2 single point on a slab in our DFT code, with a search for lower electronic states, 3 runs (96 to 116 atoms): 88 to 1,165 s each on 16 vCPUs (AMD EPYC, Intel Xeon).", "r²SCAN+rVV10 single point on a slab in our DFT code, with a search for lower electronic states, 2 runs (96 to 116 atoms): 280 to 723 s each on 16 vCPUs (AMD EPYC, Intel Xeon).", "optB88-vdW single point on a slab in our DFT code, with a search for lower electronic states, 2 runs (96 to 116 atoms): 127 to 386 s each on 16 vCPUs (Intel Xeon).", "RPBE single point on a slab in our DFT code, with a search for lower electronic states, 2 runs (96 to 116 atoms): 103 to 261 s each on 16 vCPUs (Intel Xeon).", "searches for saddles and their ends with a learned potential, and not DFT (116 atoms): 45 s on one shared H100.", "rev-vdW-DF2 force constants of an adsorbate by finite differences in our DFT code, 4 runs (116 atoms): 1,119 to 2,998 s each on 16 vCPUs (Intel Xeon)."]}